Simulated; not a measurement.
{"formula": "Fr2FeTe2", "space_group": "Ibam", "property": "magnetic ordering temperature, exchange couplings and magnons", "method": {"name": "r²SCAN+rVV10 fit to collinear orders' energies, with a classical Monte Carlo", "program": "The DFT code and UppASD 6.0.2", "known_error": "On insulators in our tests, it came within a quarter of the measured ordering temperature for 8 of 17, and was mostly too high."}, "notes": ["These values belong to the calculated collinear order, which may well not be the real one, and another order would have others.", "The couplings are from the energies of collinear orders, with the relaxed crystal held. 12 runs were made, in cells of up to 20 atoms. The k-meshes have 24 to 48 points.", "The Curie–Weiss temperature is much rougher than an ordering temperature, and can have the wrong sign where couplings compete.", "A coupling's neighbours are the number of such pairs that an atom of its first site has, on average.", "With the same couplings, quantum spins S would have mean-field and Curie–Weiss temperatures (S + 1)/S times as large as these classical ones.", "For Cr, Mn, Fe and Ni, r²SCAN's couplings are about 1.2 to 2.2 times too strong (judging by Alaei et al., arXiv:2504.15764). Classical spins order too low, which partly hides that in the temperature.", "The values leave out spin–orbit coupling.", "The remaining notes are on the crystal's structure and ground state.", "Nearly all the compounds of Fr from which the hull is built are copies of like elements' compounds, so a missing competing phase is likelier than usual.", "r²SCAN's large moments can open a gap in a chalcogenide or pnictide of Fe, Co or Ni that is really a metal, as FeSe is, though a real gap may also be over twice as wide.", "r²SCAN+rVV10 can choose the wrong magnetic order, or give one to a crystal that really has none.", "r²SCAN puts the magnetic metals Cr, Fe and Co too low in energy beside many of their compounds, so this crystal's energy above the hull may be too high."], "caution": "Some of these results are doubtful; see the notes after them.", "values": {"neel_temperature_K": null, "mean_field_temperature_K": 721, "curie_weiss_temperature_K": 721, "model_keeps_the_order": true, "magnon_bandwidth_meV": 140, "mean_spins_with_what_they_induce_μB": {"Fe": 4.0}, "chief_couplings": [{"pair": "Fe–Fe", "distance_Å": 3.48, "neighbours": 2, "J_meV": 62.2}, {"pair": "Fe–Fe", "distance_Å": 6.96, "neighbours": 2, "J_meV": 31.0}]}, "structure": {"cell": {"a": 7.986, "b": 15.436, "c": 6.964}, "sites": [["Fr", "8j", 0.167, 0.3522, 0], ["Fe", "4a", 0, 0, 0.25], ["Te", "8j", 0.1749, 0.0955, 0]], "relaxed_in": "r²SCAN+rVV10", "starting_structure": "a guess, made by putting other elements into another crystal's structure, with its cell estimated from like compounds, by learned potentials and a fit to DFT's volumes"}, "ground_state": {"method": "r²SCAN+rVV10", "program": "dft", "energy_above_hull_meV_per_atom": 45, "magnetic_order": "antiferromagnetic", "kind_of_order_is_decided_in_this_method": false}, "notes_on_the_results": {"notes": ["They are fitted to E = −Σ J e·e over pairs of unit vectors, so a positive J favours parallel spins. There are 4 couplings, out to 8.7 Å, which take in those of longer bonds. Of the couplings, 2 are too small to tell from none, and taken as none. The fit misses the energies by 0.21 meV per spin, where those energies span 120 meV per spin.", "All of one atom's couplings add up to: Fe +186 meV.", "In the model this order is stable against every small turn, so no spiral, canting or other order lies lower.", "In a classical Monte Carlo (UppASD) it orders at 23 K, against 721 K in mean field. Its couplings of over a twentieth of the strongest join the spins only into chains. The Monte Carlo's figure then rests on what little holds the order together, and on the shape of the sample that was simulated, so it isn't given as a value. Whether and where the real crystal orders would also depend on quantum fluctuations and on the anisotropy, which is left out.", "The magnons are from linear spin-wave theory without anisotropy, and a softer mode lies below the long waves, so no speed is given for them.", "The remaining notes are on the crystal's structure and ground state.", "The magnetic order is undecided, since the lowest states are too close to rank with confidence."]}, "run_times": {"this_property": ["r²SCAN+rVV10 single point, 10 runs (20 atoms, spin-polarised): from 39 s (24 k-points) to 3.0 min (30 k-points) on 16 vCPUs (Intel Xeon), summing to 16 min.", "r²SCAN+rVV10 single point, 2 runs (10 atoms, 48 k-points, spin-polarised): 2.5 to 5.1 min each on 4 vCPUs (Intel Xeon).", "UppASD, classical Heisenberg Monte Carlo temperature scan with the model's ground state and spin waves (4 spins and 8 couplings per cell, supercells of some thousands of spins): 20 s on 16 vCPUs (AMD EPYC).", "Together these used 4.9 vCPU-hours."]}}